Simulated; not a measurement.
{"formula": "Ba4AgSe3", "space_group": "Pmmm", "property": "Bader charges", "method": {"name": "r²SCAN+rVV10, with Bader's analysis of the density", "program": "our DFT code", "known_error": "In our tests on over 100 crystals, our DFT code's and VASP's mean charges of an element differed by 0.01 e in the median, and by about 0.3 e at most, in perchlorates, where our DFT code's match a calculation with all the electrons."}, "notes": ["Sites are numbered by element in the order of the structure's list, and are given only where an element's atoms differ by 0.05 e or more.", "A Bader charge is not an oxidation state: in a salt it's usually smaller, and in an alloy it also counts how the atoms share the space.", "Our own script averages the atoms' charges, and gives any maximum of the density on a bond between two like atoms of a non-metal or metalloid to those atoms.", "Electrons between the atoms, as in an electride, count as an atom's unless the density has a maximum there."], "caution": "The crystal's structure or ground state is in some doubt; see the notes after the results.", "structure": {"cell": {"a": 4.653, "b": 6.612, "c": 9.547}, "sites": [["Ag", "1a", 0, 0, 0], ["Ba", "1e", 0, 0.5, 0], ["Ba", "1g", 0, 0.5, 0.5], ["Ba", "2s", 0.5, 0, 0.261], ["Se", "1c", 0, 0, 0.5], ["Se", "2t", 0.5, 0.5, 0.2519]], "relaxed_in": "r²SCAN+rVV10", "starting_structure": "a calculated one from the Open Quantum Materials Database"}, "values": {"mean_charges_e": {"Ag": -1.09, "Ba": 1.37, "Se": -1.46}, "charges_of_unlike_sites_e": {"Ba1": 1.34, "Ba2": 1.43, "Ba3": 1.35}, "mean_basin_volumes_Å3": {"Ag": 44.4, "Ba": 29.5, "Se": 43.8}}, "ground_state": {"method": "r²SCAN+rVV10", "program": "our DFT code", "energy_above_hull_meV_per_atom": 100, "magnetic_order": "ferromagnetic", "kind_of_order_is_decided_in_this_method": false}, "notes_on_the_results": {"notes": ["The remaining notes are on the crystal's structure and ground state.", "The crystal's relaxation began in space group P2/m with 8 atoms in the primitive cell, and ended within 0.03 Å of the higher symmetry of space group Pmmm.", "The magnetic order is undecided, since no order with opposed spins was tried. DFT often gives a metal weak moments that the real one lacks, so this one's may not be real."]}, "run_times": {"this_property": ["Our DFT code, r²SCAN+rVV10 single point with Bader charges (8 atoms, 320 k-points, spin-polarised): 54 s on 16 vCPUs (AMD EPYC)."]}}